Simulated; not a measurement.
{"formula": "MgHfO3", "space_group": "R3c", "property": "orbital make-up of the electronic states", "method": {"name": "r²SCAN, with Löwdin's projections of the states", "program": "our DFT code", "known_error": "In our tests on 61 crystals, our DFT code and VASP agreed within 0.05 eV on a centre and 1 point on a share nine times in ten, but another choice of orbitals often changes a share by 10 to 60% of itself, and typically moves a centre by 0.1 eV, or by 0.3 for an early metal's d and 0.7 for a metal's p."}, "notes": ["Our DFT code projects the states on free atoms' orbitals, made orthogonal by Löwdin's method, and our own script averages over energy, so counts and shares are approximate.", "A shell's centre is the mean energy of the middle 80% of its filled states, over all its element's atoms, and its marks are the means around their 10% and 90% points. Its count includes its share of the bonds, so a formally empty shell has one too.", "What a shell has below the lowest energy that is counted, as in the 2s bands of N, O and F, is left out, so its count can be short.", "Energies are from the valence-band top, and states are counted down to −12 eV. A shell may have gaps between its marks, so its centre is a mean and needn't be a level. Weight in a distant band can pull a mark far out, and the centre too.", "The shares of the highest filled and the lowest empty state are means over any states that are degenerate with them. Those within 0.3 eV can differ, since a flatter band nearby can outweigh that state.", "The rest of the states lies in shells that aren't named, such as most elements' outer s, or in no orbital, as between the atoms. At the lowest empty state it is so large that the named shells are a poor description. Most metals' empty p shells aren't projected on, so their neighbours' counts and shares take in part of that weight.", "These states are calculated without spin–orbit coupling, which would split Hf 5d.", "The remaining notes are on the crystal's structure and ground state.", "The gap in r²SCAN is typically 20 to 30% too narrow, by our tests."], "structure": {"cell": {"a": 5.263, "c": 14.209}, "sites": [["Mg", "6a", 0, 0, 0], ["Hf", "6a", 0, 0, 0.2107], ["O", "18b", 0.0346, 0.3617, 0.2741]], "relaxed_in": "r²SCAN", "starting_structure": "a calculated one, made by putting other elements into a structure from the Materials Project or the Crystallography Open Database and relaxing it with the learned potential PET-OMat"}, "values": {"filled_shells": {"Hf 5d": {"electrons_per_atom": 1.7, "centre_eV": -2.81, "lower_mark_eV": -4.0, "upper_mark_eV": -1.0}, "O 2p": {"electrons_per_atom": 5.1, "centre_eV": -1.69, "lower_mark_eV": -3.6, "upper_mark_eV": -0.3}}, "shares_within_0.3_eV_of_the_valence_band_top_percent": {"O 2p": 96, "Hf 5d": 2, "the rest": 2}, "shares_within_0.3_eV_of_the_conduction_band_bottom_percent": {"Hf 5d": 82, "O 2p": 10, "the rest": 8}, "shares_of_the_highest_filled_state_percent": {"O 2p": 97, "Hf 5d": 1, "the rest": 2}, "shares_of_the_lowest_empty_state_percent": {"Hf 5d": 32, "O 2p": 3, "the rest": 65}}, "ground_state": {"method": "r²SCAN", "program": "our DFT code", "energy_above_hull_meV_per_atom": 32, "magnetic_order": "none"}, "run_times": {"this_property": ["Our DFT code, r²SCAN single point with density of states (10 atoms, 6×6×6 k-mesh, 13×13×13 k-mesh for the density of states): 10 s on 16 vCPUs (AMD EPYC)."]}}